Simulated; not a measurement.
{"material": "amorphous SiO₂/largely crystalline HfO₂ with an oxide layer of 50% Ca and 50% Ga", "family": "dipole layers between amorphous silica and largely crystalline hafnia", "design": {"dopant": "Ca", "codopant": "Ga", "share": 50}, "added_cations_1e14_per_cm2": {"Ca": 3.63, "Ga": 3.63}, "method": "Learned potentials made this structure. NEP89 quenched the two films, and PET-MAD relaxed them, and then, with every mass set to 25 u, melted the middle of the stack at 5000 K, held it at 3200 K for 4.5 ps, cooled it to 1400 K in 9 ps and then to 100 K, and relaxed it. r²SCAN at 500 eV (PAW, Γ point, dipole correction) then relaxed it for up to 12 steps, towards 0.12 eV/Å. Atoms tagged 0 stayed where the potentials put them, and those tagged 2 moved as one body. The undoped stacks' and crystalline oxides' values were calculated beforehand in the DFT code, with the same PAW files. A threshold shift is the vacuum step of a blank, which is the same stack with a layer of HfO₂, less this stack's.", "check_against_measurements": "This method missed its check: for six elements, differences between mean shifts were 0.32 V off, where 0.25 was allowed and predicting no change gives 0.44. That supports a large change's direction, and not its size. The other quantities are unchecked. No measured shift was compared for Ca. No measured shift was compared for Ga.", "limits": "There is no silicon channel, gate metal or fixed charge, and the layer was put at the interface by hand. The potentials have no explicit long-range electrostatics. PET-MAD's energies favour large dipoles more than r²SCAN's do, so it probably exaggerates differences between layers. The slab's free faces can set its gap. The melt's height is fixed by an assumed volume for each oxide, which the added thickness mostly repeats.", "note": "This is one small glass. Its step scatters from glass to glass by 0.6 to 1.2 V, depending on the layer, so only the mean of many is a prediction. A state's shares are as the DFT code divides it among the atoms, and another division would give other shares.", "zero_of_the_shifts": "The blank only adds HfO₂ to HfO₂, which should shift nothing, yet its vacuum step lies 0.26 ± 0.05 V from that of the stack with no layer, for an unknown cause. So the zero of these shifts is unsure by about that much, and those from the blank were mostly more negative than the measured ones.", "threshold_shift_of_all_cells_V": {"mean": -0.454, "standard_error": 0.081, "cells": 127, "mean_from_the_stack_with_no_layer": -0.193}, "r2SCAN": {"vacuum_step_hafnia_less_silica_eV": -0.733, "slab_gap_eV": 4.138, "highest_filled_state_shares": {"O": 0.94, "Si": 0.0, "Hf": 0.05, "Ga": 0.0, "Ca": 0.0}, "lowest_empty_state_shares": {"O": 0.58, "Si": 0.07, "Hf": 0.14, "Ga": 0.12, "Ca": 0.09}, "threshold_shift_V": -0.063, "largest_force_left_eV_per_angstrom": 0.146, "dopants": {"Ca": {"effective_coordination_number": 4.14, "oxygen_bond_angstrom": 2.315, "share_of_its_oxygens_on_Si": 0.61, "share_of_its_oxygens_on_Hf": 0.44}, "Ga": {"effective_coordination_number": 4.2, "oxygen_bond_angstrom": 1.882, "share_of_its_oxygens_on_Si": 0.2, "share_of_its_oxygens_on_Hf": 0.73}}, "Si_O_Si_bridges": 44, "oxygens_on_one_Si": 8, "O_O_bonds": 0}, "structure_from_the_learned_potentials": {"cell_angstrom": [10.5, 10.5, 28.0], "elements": "O Si O O Si O O O Si O O O Si Si O O Si O O Si Si Si O O O O O O O Si Si O O Si O Si Si O Si O O O O O O O Si O O Si O Si O Si O Si O O O Si O O O Si O O Si Si O O O O O O Hf O O Hf O Hf O Hf O O Hf O O O O O O Hf O O Hf Hf O O Hf O Hf O O O O O O Hf Hf Hf O Hf O Hf Hf O Hf O O O O Hf O O O Hf Hf O O Hf O O O Hf O O Hf O O O Hf O O O Ga O Ga Ca O Ca O O Ca O O O O O Ca Ga Ga O", "tags": "111010011110011110000000011011011100110100001000111110100110100100001011222122221211212122112121111122112111112221121122112212211222121112221221111111111111111111", "positions_angstrom": [[0.502, 8.474, 12.275], [9.413, 8.763, 12.13], [5.902, 6.076, 9.062], [5.727, 4.44, 7.202], [4.395, 8.342, 11.469], [9.86, 3.636, 5.803], [4.069, 10.345, 7.541], [7.429, 7.552, 10.143], [9.517, 2.288, 11.506], [6.776, 3.765, 9.504], [5.752, 7.803, 12.192], [3.89, 1.062, 5.199], [5.192, 7.603, 5.987], [3.835, 2.113, 14.009], [0.91, 4.834, 9.792], [3.257, 5.735, 9.002], [1.663, 6.064, 9.103], [2.062, 2.992, 5.551], [9.553, 6.292, 5.961], [6.739, 4.906, 8.36], [4.602, 10.347, 5.996], [10.162, 10.208, 6.429], [0.714, 2.523, 7.739], [4.682, 3.587, 5.115], [3.867, 2.398, 7.457], [9.152, 9.615, 13.507], [9.586, 1.68, 12.985], [0.279, 1.008, 5.631], [8.678, 2.081, 8.551], [8.387, 8.544, 9.293], [3.622, 2.554, 5.838], [1.508, 7.367, 10.084], [2.297, 2.586, 14.183], [7.06, 6.958, 11.626], [6.201, 0.14, 6.164], [4.479, 6.776, 8.83], [1.541, 7.371, 11.711], [0.044, 1.655, 10.342], [4.22, 1.172, 8.483], [3.397, 1.155, 9.853], [7.399, 4.626, 5.227], [4.439, 8.884, 5.289], [8.222, 4.952, 7.674], [5.248, 6.187, 5.192], [5.891, 1.415, 9.005], [1.017, 6.368, 7.668], [5.783, 4.693, 5.61], [9.318, 7.638, 8.296], [3.071, 7.692, 12.194], [1.112, 4.514, 11.397], [6.843, 5.437, 11.98], [3.412, 0.682, 11.44], [7.961, 2.062, 10.966], [8.778, 4.847, 6.127], [2.011, 0.306, 11.978], [7.301, 9.563, 6.666], [8.658, 9.953, 5.888], [2.586, 4.032, 11.679], [4.467, 9.929, 11.59], [10.303, 7.266, 7.052], [4.179, 1.797, 12.398], [10.142, 0.188, 7.983], [4.367, 7.405, 7.357], [7.308, 2.212, 9.436], [7.586, 9.566, 8.269], [0.325, 8.695, 6.398], [10.347, 1.604, 8.75], [0.586, 2.57, 6.123], [10.145, 3.799, 11.718], [6.732, 8.081, 6.264], [9.125, 9.295, 10.6], [4.38, 7.953, 9.911], [8.76, 9.422, 20.871], [5.261, 6.699, 21.07], [1.762, 8.173, 22.456], [7.054, 8.08, 18.452], [3.503, 1.778, 22.88], [0.007, 0.337, 21.35], [5.254, 4.17, 20.874], [0.008, 5.586, 21.357], [1.876, 2.675, 16.976], [5.263, 8.172, 22.46], [3.569, 2.791, 18.832], [7.058, 5.162, 15.331], [7.009, 0.335, 21.357], [4.956, 7.881, 16.827], [7.006, 1.775, 22.885], [6.99, 2.822, 19.006], [0.011, 9.468, 22.823], [1.759, 6.699, 21.068], [8.854, 2.681, 17.336], [8.818, 4.209, 18.757], [1.757, 1.449, 21.064], [0.012, 10.483, 19.213], [8.755, 2.922, 22.461], [1.72, 9.065, 18.65], [3.374, 5.35, 19.053], [8.778, 5.818, 17.393], [7.145, 1.477, 17.549], [2.979, 5.413, 15.633], [1.755, 2.921, 22.457], [7.014, 9.469, 22.833], [7.396, 2.104, 15.266], [10.149, 3.951, 14.76], [3.51, 7.029, 22.88], [3.636, 0.113, 19.14], [10.388, 1.209, 15.559], [5.3, 3.988, 18.761], [0.02, 1.31, 17.564], [3.476, 6.53, 17.286], [0.007, 1.774, 22.881], [3.508, 5.586, 21.355], [8.76, 6.699, 21.069], [3.582, 1.319, 17.448], [1.662, 3.989, 18.774], [8.758, 1.452, 21.068], [1.579, 4.023, 15.451], [10.259, 8.075, 18.405], [3.513, 9.471, 22.831], [0.012, 7.026, 22.884], [10.024, 7.19, 15.305], [8.682, 9.254, 18.817], [5.266, 9.42, 20.875], [5.259, 1.448, 21.071], [7.003, 5.325, 19.192], [8.762, 8.173, 22.458], [7.008, 5.584, 21.358], [0.129, 2.736, 19.022], [3.522, 8.076, 18.926], [3.508, 0.335, 21.354], [6.998, 4.217, 22.834], [1.765, 9.42, 20.87], [1.789, 7.648, 17.128], [5.255, 2.923, 22.459], [6.992, 0.096, 19.233], [1.844, 0.105, 17.32], [5.229, 9.162, 18.702], [8.749, 4.172, 20.876], [7.012, 7.025, 22.885], [1.755, 4.17, 20.874], [6.904, 6.527, 16.974], [0.0, 4.217, 22.831], [3.504, 4.22, 22.832], [5.279, 5.36, 17.282], [9.184, 2.329, 14.782], [0.924, 5.959, 12.235], [6.182, 3.564, 15.421], [5.384, 9.469, 15.268], [8.465, 7.431, 12.441], [8.838, 5.488, 13.867], [5.386, 0.102, 17.22], [4.875, 3.38, 14.145], [0.888, 0.425, 13.77], [7.264, 8.147, 15.566], [5.413, 2.708, 16.977], [4.032, 0.899, 15.069], [0.009, 5.277, 19.356], [0.972, 5.06, 17.152], [4.84, 4.08, 11.891], [0.019, 6.695, 17.109], [8.883, 8.506, 14.949], [8.719, 0.048, 17.281]]}, "structure_after_r2SCAN": {"cell_angstrom": [10.5, 10.5, 28.0], "elements": "O Si O O Si O O O Si O O O Si Si O O Si O O Si Si Si O O O O O O O Si Si O O Si O Si Si O Si O O O O O O O Si O O Si O Si O Si O Si O O O Si O O O Si O O Si Si O O O O O O Hf O O Hf O Hf O Hf O O Hf O O O O O O Hf O O Hf Hf O O Hf O Hf O O O O O O Hf Hf Hf O Hf O Hf Hf O Hf O O O O Hf O O O Hf Hf O O Hf O O O Hf O O Hf O O O Hf O O O Ga O Ga Ca O Ca O O Ca O O O O O Ca Ga Ga O", "tags": "111010011110011110000000011011011100110100001000111110100110100100001011222122221211212122112121111122112111112221121122112212211222121112221221111111111111111111", "positions_angstrom": [[0.425, 8.512, 12.304], [9.304, 8.719, 12.149], [5.91, 6.093, 9.008], [5.727, 4.44, 7.202], [4.372, 8.367, 11.481], [9.86, 3.636, 5.803], [4.069, 10.345, 7.541], [7.315, 7.633, 10.125], [9.497, 2.301, 11.443], [6.772, 3.748, 9.476], [5.738, 7.932, 12.278], [3.89, 1.062, 5.199], [5.192, 7.603, 5.987], [3.931, 1.949, 13.809], [0.902, 4.864, 9.804], [3.246, 5.746, 9.023], [1.652, 6.093, 9.116], [2.062, 2.992, 5.551], [9.553, 6.292, 5.961], [6.739, 4.906, 8.36], [4.602, 10.347, 5.996], [10.162, 10.208, 6.429], [0.714, 2.523, 7.739], [4.682, 3.587, 5.115], [3.867, 2.398, 7.457], [8.992, 9.592, 13.473], [9.681, 1.634, 12.87], [0.279, 1.008, 5.631], [8.67, 2.069, 8.542], [8.365, 8.542, 9.298], [3.622, 2.554, 5.838], [1.483, 7.402, 10.087], [2.388, 2.344, 14.045], [6.963, 6.99, 11.598], [6.201, 0.14, 6.164], [4.479, 6.776, 8.83], [1.481, 7.435, 11.715], [0.061, 1.682, 10.323], [4.22, 1.172, 8.483], [3.29, 1.175, 9.76], [7.399, 4.626, 5.227], [4.439, 8.884, 5.289], [8.222, 4.952, 7.674], [5.248, 6.187, 5.192], [5.861, 1.406, 9.02], [1.017, 6.368, 7.668], [5.783, 4.693, 5.61], [9.318, 7.638, 8.296], [3.02, 7.758, 12.2], [0.976, 4.569, 11.419], [6.505, 5.506, 11.776], [3.392, 0.649, 11.302], [7.943, 2.032, 10.946], [8.778, 4.847, 6.127], [2.022, 0.173, 11.828], [7.301, 9.563, 6.666], [8.658, 9.953, 5.888], [2.403, 4.054, 11.848], [4.489, 9.95, 11.442], [10.303, 7.266, 7.052], [4.175, 1.792, 12.178], [10.142, 0.188, 7.983], [4.367, 7.405, 7.357], [7.294, 2.198, 9.428], [7.586, 9.566, 8.269], [0.325, 8.695, 6.398], [10.347, 1.604, 8.75], [0.586, 2.57, 6.123], [10.008, 3.85, 11.639], [6.732, 8.081, 6.264], [9.105, 9.265, 10.601], [4.384, 7.896, 9.955], [8.941, 9.339, 20.483], [5.442, 6.616, 20.682], [1.943, 8.09, 22.068], [7.229, 7.919, 18.186], [3.684, 1.694, 22.492], [0.189, 0.254, 20.962], [5.435, 4.087, 20.485], [0.189, 5.503, 20.968], [2.043, 2.606, 16.662], [5.444, 8.089, 22.072], [3.734, 2.65, 18.484], [7.219, 4.958, 15.111], [7.19, 0.252, 20.969], [5.128, 7.678, 16.543], [7.188, 1.692, 22.497], [7.166, 2.713, 18.587], [0.192, 9.385, 22.435], [1.94, 6.616, 20.68], [9.061, 2.421, 17.033], [9.012, 4.053, 18.377], [1.938, 1.366, 20.676], [0.115, 10.432, 18.777], [8.936, 2.839, 22.073], [1.947, 8.97, 18.304], [3.56, 5.238, 18.712], [9.01, 5.647, 16.972], [7.292, 1.313, 17.155], [3.175, 5.386, 15.131], [1.936, 2.838, 22.069], [7.195, 9.386, 22.445], [7.537, 1.996, 15.008], [10.327, 3.939, 14.584], [3.691, 6.946, 22.492], [3.83, -0.023, 18.762], [10.489, 1.102, 15.322], [5.448, 3.827, 18.406], [0.372, 1.289, 17.238], [3.583, 6.367, 16.894], [0.188, 1.691, 22.493], [3.69, 5.503, 20.967], [8.941, 6.616, 20.681], [3.803, 1.161, 17.073], [1.885, 3.916, 18.425], [8.939, 1.369, 20.679], [1.79, 3.973, 15.072], [10.511, 7.944, 18.242], [3.694, 9.388, 22.443], [0.193, 6.943, 22.496], [10.204, 7.472, 15.256], [8.869, 9.074, 18.454], [5.447, 9.336, 20.487], [5.44, 1.365, 20.683], [7.172, 5.223, 18.757], [8.943, 8.089, 22.069], [7.189, 5.501, 20.97], [0.31, 2.704, 18.687], [3.698, 7.941, 18.619], [3.689, 0.252, 20.966], [7.179, 4.134, 22.446], [1.946, 9.337, 20.482], [2.004, 7.62, 16.786], [5.436, 2.84, 22.071], [7.282, 0.007, 18.826], [2.062, -0.002, 16.948], [5.397, 8.981, 18.344], [8.93, 4.088, 20.488], [7.194, 6.942, 22.497], [1.936, 4.087, 20.486], [7.016, 6.325, 16.732], [0.182, 4.134, 22.442], [3.685, 4.137, 22.443], [5.36, 5.133, 16.89], [9.333, 2.321, 14.608], [0.816, 6.033, 12.224], [6.299, 3.419, 15.134], [5.604, 9.137, 14.877], [8.424, 7.328, 12.349], [9.065, 5.773, 14.116], [5.586, -0.114, 16.852], [4.914, 3.253, 13.975], [0.87, 0.178, 13.576], [7.432, 7.776, 15.274], [5.55, 2.487, 16.664], [4.227, 0.706, 14.797], [0.182, 5.203, 18.95], [1.354, 5.078, 16.816], [4.675, 4.164, 11.839], [0.22, 6.633, 16.89], [8.955, 8.808, 15.192], [8.751, -0.461, 16.639]]}, "run_times": ["melt and quench of 2 cells with the learned potential PET-MAD, 64 runs (162 atoms): 1,924 to 5,153 s each on 4 vCPUs (AMD EPYC, Intel Xeon).", "r²SCAN relaxation, 127 runs (162 atoms): 104 to 951 s each on 16 vCPUs (AMD EPYC, Intel Xeon).", "HSE06 single point, 4 runs (162 atoms): 453 to 1,264 s each on 16 vCPUs (AMD EPYC, Intel Xeon)."]}